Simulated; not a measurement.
{"formula": "Na4Tl3InO8", "space_group": "R-3m", "property": "orbital make-up of the electronic states", "method": {"name": "r²SCAN, with Löwdin's projections of the states", "program": "our DFT code", "known_error": "In our tests on 61 crystals, our DFT code and VASP agreed within 0.05 eV on a centre and 1 point on a share nine times in ten, but another choice of orbitals often changes a share by 10 to 60% of itself, and typically moves a centre by 0.1 eV, or by 0.3 for an early metal's d and 0.7 for a metal's p."}, "notes": ["Our DFT code projects the states on free atoms' orbitals, made orthogonal by Löwdin's method, and our own script averages over energy, so counts and shares are approximate.", "A shell's centre is the mean energy of the middle 80% of its filled states, over all its element's atoms, and its marks are the means around their 10% and 90% points. Its count includes its share of the bonds, so a formally empty shell has one too.", "What a shell has below the lowest energy that is counted, as in the 2s bands of N, O and F, is left out, so its count can be short.", "Energies are from the valence-band top, and states are counted down to −12 eV, or −17 for Tl 6s and In 5s. A shell may have gaps between its marks, so its centre is a mean and needn't be a level. Weight in a distant band can pull a mark far out, and the centre too.", "The shares of the highest filled and the lowest empty state are means over any states that are degenerate with them. Those within 0.3 eV can differ, since a flatter band nearby can outweigh that state.", "These states are calculated without spin–orbit coupling, which would split In 5p and Tl 6p.", "The remaining notes are on the crystal's structure and ground state.", "The gap of an oxide of Zn, Cd, In or tetravalent Sn in r²SCAN is often half the real one."], "caution": "Some of these results are doubtful; see the notes after them.", "values": {"filled_shells": {"Tl 6s": {"electrons_per_atom": 0.8, "centre_eV": -4.94, "lower_mark_eV": -5.1, "upper_mark_eV": -4.6}, "Tl 6p": {"electrons_per_atom": 0.8, "centre_eV": -2.5, "lower_mark_eV": -4.3, "upper_mark_eV": -1.3}, "In 5s": {"electrons_per_atom": 0.6, "centre_eV": -4.13, "lower_mark_eV": -4.7, "upper_mark_eV": -3.9}, "In 5p": {"electrons_per_atom": 0.8, "centre_eV": -2.57, "lower_mark_eV": -4.9, "upper_mark_eV": -1.4}, "O 2p": {"electrons_per_atom": 5.0, "centre_eV": -1.59, "lower_mark_eV": -4.3, "upper_mark_eV": -0.3}}, "shares_within_0.3_eV_of_the_valence_band_top_percent": {"O 2p": 93, "the rest": 7}, "shares_within_0.3_eV_of_the_conduction_band_bottom_percent": {"O 2p": 30, "Tl 6s": 18, "In 5s": 2, "the rest": 49}, "shares_of_the_highest_filled_state_percent": {"O 2p": 93, "the rest": 7}, "shares_of_the_lowest_empty_state_percent": {"O 2p": 25, "Tl 6s": 18, "In 5s": 2, "the rest": 55}}, "structure": {"cell": {"a": 6.671, "c": 16.4}, "sites": [["Na", "3a", 0, 0, 0], ["Na", "9e", 0.5, 0, 0], ["Tl", "9d", 0.5, 0, 0.5], ["In", "3b", 0, 0, 0.5], ["O", "6c", 0, 0, 0.2423], ["O", "18h", 0.1612, 0.8388, 0.5738]], "relaxed_in": "r²SCAN", "starting_structure": "a calculated one from the Alexandria database"}, "ground_state": {"method": "r²SCAN", "program": "our DFT code", "energy_above_hull_meV_per_atom": 4, "magnetic_order": "none"}, "notes_on_the_results": {"notes": ["The rest of the states lies in shells that aren't named, such as most elements' outer s, or in no orbital, as between the atoms. At the conduction-band bottom it is so large that the named shells are a poor description. Most metals' empty p shells aren't projected on, so their neighbours' counts and shares take in part of that weight."]}, "run_times": {"this_property": ["Our DFT code, r²SCAN single point with density of states (16 atoms, 5×5×5 k-mesh, 10×10×10 k-mesh for the density of states): 16 s on 16 vCPUs (Intel Xeon)."]}}